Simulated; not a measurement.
{"formula": "ScZr2Zn", "space_group": "I4/mmm", "property": "Bader charges", "method": {"name": "r²SCAN, with Bader's analysis of the density", "program": "our DFT code", "known_error": "In our tests on over 100 crystals, our DFT code's and VASP's mean charges of an element differed by 0.01 e in the median, and by about 0.3 e at most, in perchlorates, where our DFT code's match a calculation with all the electrons."}, "notes": ["Sites are numbered by element in the order of the structure's list, and are given only where an element's atoms differ by 0.05 e or more.", "A Bader charge is not an oxidation state: in a salt it's usually smaller, and in an alloy it also counts how the atoms share the space.", "Our own script averages the atoms' charges, and gives any maximum of the density on a bond between two like atoms of a non-metal or metalloid to those atoms.", "Electrons between the atoms, as in an electride, count as an atom's unless the density has a maximum there."], "structure": {"cell": {"a": 4.576, "c": 16.036}, "sites": [["Sc", "4e", 0, 0, 0.14], ["Zr", "4c", 0, 0.5, 0], ["Zr", "4e", 0, 0, 0.3634], ["Zn", "4d", 0, 0.5, 0.25]], "relaxed_in": "r²SCAN", "starting_structure": "a calculated one from the Alexandria database"}, "values": {"mean_charges_e": {"Sc": 1.32, "Zr": -0.01, "Zn": -1.3}, "charges_of_unlike_sites_e": {"Zr1": -0.15, "Zr2": 0.13}, "mean_basin_volumes_Å3": {"Sc": 12.7, "Zr": 24.1, "Zn": 23.1}}, "ground_state": {"method": "r²SCAN", "program": "our DFT code", "energy_above_hull_meV_per_atom": 37, "magnetic_order": "none"}, "run_times": {"this_property": ["Our DFT code, r²SCAN single point with Bader charges (8 atoms, 512 k-points): 52 s on 4 vCPUs (Intel Xeon)."]}}